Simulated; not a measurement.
{"formula": "SrThN2", "space_group": "R-3m", "property": "refractive index and optical absorption", "method": {"name": "r²SCAN with spin–orbit coupling, by independent particles, with the shift that would give HSE06's gap without the coupling, and without excitons, local fields or phonons", "program": "dft", "known_error": "In our tests it missed 15 measured gaps of compounds of Tl, Pb or Bi by 0.4 eV on average, mostly too low, and eight refractive indices were 4% too high."}, "notes": ["Each transition is smeared by 0.1 eV, which limits how well an onset is placed.", "The onsets share the error of HSE06's gap. In our tests on 150 semiconductors to which it gave 1 to 4 eV, HSE06 missed the measured gap by 0.3 eV on average, and was up to about 1 eV too narrow in ionic ones.", "The remaining notes are on the crystal's structure and ground state.", "The gap in r²SCAN is typically 20 to 30% too narrow, by our tests.", "With spin–orbit coupling a gap in r²SCAN is usually too narrow, so it needn't be nearer the real one than the gap without."], "caution": "Some of these results are doubtful; see the notes after them.", "values": {"refractive_index_at_long_wavelengths": 2.51, "electronic_permittivity": 6.32, "refractive_index_at_589_nm": 2.82, "refractive_index_at_589_nm_by_polarisation": {"across c": 2.88, "along c": 2.69}, "birefringence_at_long_wavelengths": 0.153, "birefringence_at_589_nm": 0.181, "abbe_number": null, "onset_of_direct_absorption_at_1_per_μm_eV": 1.69, "onset_above_band_gap_eV": 0.06, "onset_of_direct_absorption_at_10_per_μm_eV": 2.64, "direct_absorption_at_589_nm_per_μm": 3.7, "efficiency_of_an_ideal_solar_cell_0.5_μm_thick_by_direct_absorption_percent": 27.1}, "structure": {"cell": {"a": 3.725, "c": 18.259}, "sites": [["Sr", "3a", 0, 0, 0], ["Th", "3b", 0, 0, 0.5], ["N", "6c", 0, 0, 0.2368]], "relaxed_in": "r²SCAN", "starting_structure": "a calculated one, made by putting other elements into a structure from the Materials Project or the Crystallography Open Database and relaxing it with the learned potential PET-OMat"}, "ground_state": {"method": "r²SCAN", "program": "dft", "energy_above_hull_meV_per_atom": 0, "magnetic_order": "none"}, "notes_on_the_results": {"notes": ["Every transition is moved up by 0.67 eV, which without the coupling would make the least direct gap 1.90 eV, as in HSE06. The coupling narrows r²SCAN's least direct gap by 0.27 eV, to 0.95 eV, which the shift makes 1.63 eV. It narrows r²SCAN's band gap by 0.27 eV, and the same change turns the 1.90 eV in HSE06 into 1.63 eV.", "Some polarisation reaches 1 per μm at 1.65 eV, and at 2.10 eV all of them do, a spread of 0.44 eV. By axis, it is first reached at 1.65 eV across c and 2.10 eV along c.", "Up to 9 eV, the mean ε₂, smoothed by 0.1 eV, has a peak of 6.9 at 6.9 eV.", "Light of 589 nm lies above the direct gap, so the index there is the real part of a complex one, which we haven't tested and which can change fast with the wavelength. The mean index rises by 0.0579 from 656 to 486 nm, for an Abbe number of 31.4, which doesn't count, since the crystal absorbs at or near those wavelengths.", "Sunlight (AM1.5G) offers 24.7 mA/cm² above the band gap of 1.63 eV, of which a film 500 nm thick on a mirror, with no reflection at its front, absorbs 22.2. With only the radiative loss of a perfect absorber with that gap, a film's efficiency would be 27.1%.", "Without the coupling, by the same functional and shift, absorption would reach 1 per μm at 1.99 eV, which is 0.09 eV above its band gap of 1.90 eV; the spread between polarisations would be 0.33 eV; at 589 nm the absorption would be 3.5 per μm and the index 2.88; a film's efficiency would be 22.3%.", "The remaining notes are on the crystal's structure and ground state.", "Learned potentials relaxed some other structures of this formula and put them higher, and DFT didn't calculate them, so one may still be lower."]}, "run_times": {"this_property": ["HSE06 single point with band energies (4 atoms, 196 k-points, bands at 3 k-points): 8 s on 16 vCPUs (AMD EPYC 9R45).", "r²SCAN+SOC single point with band energies (4 atoms, 108 k-points, with a search for the band edges over many further k-points): 12 s on 4 vCPUs (Intel Xeon).", "r²SCAN+SOC single point with independent-particle optics (4 atoms, 392 k-points, 49,000-point k-mesh for the optics, 98 bands): 7.8 min on 16 vCPUs (Intel Xeon).", "r²SCAN single point with independent-particle optics (4 atoms, 392 k-points, 49,000-point k-mesh for the optics, 49 bands): 51 s on 16 vCPUs (Intel Xeon).", "r²SCAN single point with independent-particle optics (4 atoms, 256 k-points, 49 bands, k·p interpolation between the k-points): 13 s on 4 vCPUs (Intel Xeon 6975P-C).", "Together these used 2.4 vCPU-hours."]}}